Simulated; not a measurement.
{"formula": "Ni2RhPt6", "space_group": "C2/m", "property": "magnetic ground state among collinear orders", "method": {"name": "r²SCAN", "program": "dft", "known_error": "On metals of V to Ni other than oxides and halides in our tests, it told rightly whether a magnet has a net moment or is an antiferromagnet in 82 of 96, made strong magnets' net moments 14% too large on average, and gave moments to 13 of 22 that have no magnetic order. Its competing phases and elements may have used any of our builds. Put on one zero, their energies agreed within 0.13 meV per atom in nine of ten, but about one magnetic run in fifty ended in another state."}, "notes": ["The moments are spins alone, and a site's is that within a sphere whose radius is about 0.4 of its atom's shortest bond.", "A label such as Pt1 counts that element's sites, in the structure's order.", "The values with spin–orbit coupling rest on a further run, with no atom moved and the spins started along c. All the others leave it out.", "Plain r²SCAN's moments in the antiferromagnetic metals that we tested were about right where the measured ones are large, but 1 to 2 μB too high where those are about 2 μB or less. Plain r²SCAN also gives moments, small or large, to many metals that have no magnetic order."], "caution": "Some of these results are doubtful; see the notes after them.", "values": {"magnetic_order": "antiferromagnetic", "kind_of_order_is_decided_in_this_method": true, "net_moment_μB_per_formula_unit": 0.0, "site_moments_μB": {"Ni": [1.23, -1.23], "Rh": [0.64, -0.64], "Pt1": [0.18, -0.18], "Pt2": [0.25, -0.25], "Pt3": [0.15, -0.15]}, "with_spin_orbit": {"sizes_of_spin_moments_μB": {"Ni": 1.2, "Rh": 0.6, "Pt": 0.18}}, "without_it_on_the_same_k_points": {"sizes_of_spin_moments_μB": {"Ni": 1.22, "Rh": 0.61, "Pt": 0.2}}, "list_of_orders": [{"order": "the ground state's order (spins opposed in none of the Ni–Ni pairs at 2.74 Å, none at 2.78 Å, none at 4.69 Å and all at 6.61 Å)", "energy_meV_per_magnetic_atom": -18.3}, {"order": "parallel spins", "energy_meV_per_magnetic_atom": 0}, {"order": "spins opposed in none of the Ni–Ni pairs at 2.74 Å, none at 2.78 Å, all at 4.69 Å and all at 6.61 Å (no moment on Rh)", "energy_meV_per_magnetic_atom": 6.6}, {"order": "spins opposed in none of the Ni–Ni pairs at 2.74 Å, all at 2.78 Å, none at 4.69 Å and none at 6.61 Å (0.5 μB on Rh)", "energy_meV_per_magnetic_atom": 9.6}]}, "structure": {"cell": {"a": 14.108, "b": 2.736, "c": 8.198, "beta": 124.97}, "sites": [["Ni", "4i", 0.336, 0, 0.6688], ["Rh", "2a", 0, 0, 0], ["Pt", "4i", 0.005, 0, 0.333], ["Pt", "4i", 0.3247, 0, 0.3418], ["Pt", "4i", 0.3357, 0, 0.9965]], "relaxed_in": "r²SCAN", "starting_structure": "a calculated one from the Alexandria database"}, "ground_state": {"method": "r²SCAN", "program": "dft", "energy_above_hull_meV_per_atom": 11}, "notes_on_the_results": {"notes": ["By their coarse meshes of k-points, the list's energies can be several meV off.", "Spins are parallel out to 5.50 Å, and opposed in all of the Ni–Ni pairs at 6.62 Å and in all of the Ni–Rh pairs at 6.68 Å.", "This is the lowest state found from 17 collinear starts. The list's distances and energies, per Ni or Rh atom, are from rougher runs with fewer k-points, on the structure relaxed from parallel spins. With the two compared states relaxed and with the full k-points, this state lies 22 meV per Ni or Rh atom below parallel spins. The list leaves out further states, from +9.6 up."]}}